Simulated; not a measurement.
{"formula": "CaCuMg30O32", "space_group": "P4/mmm", "property": "effective masses", "method": {"name": "r²SCAN without spin–orbit coupling or phonons, as the bare bands' conductivity masses, averaged over each edge's carriers at 300 K", "program": "The DFT code and BoltzTraP2 26.3.1"}, "notes": ["A carrier's mass is the harmonic mean over directions.", "The distance to the next band is the least at one k-point, among the states within 0.1 eV of the edge.", "The moments are held in their order, which a real crystal may have lost at 300 K. Another order, even of nearly the same energy, can halve or double a heavy mass.", "Values are capped at 50 mₑ. A heavier mass is only rough, and the interpolation's noise can make it far too light.", "The calculated cell is nearly 64 copies of a smaller one. That folds the bands, so the next band can be the same one, brought from another wavevector.", "The remaining notes are on the crystal's structure and ground state.", "r²SCAN can choose the wrong magnetic order, or give one to a crystal that really has none."], "caution": "Some of these results are doubtful; see the notes after them.", "values": {"electron_mass_mₑ": "over 50", "electron_masses_by_direction_mₑ": {"in the ab plane": "over 50", "along c": "over 50"}, "electron_density_of_states_mass_mₑ": 10, "effective_density_of_conduction_states_at_300_K_per_cm3": 8.4e+20, "distance_to_the_next_conduction_band_of_its_spin_eV": 2.88, "hole_mass_mₑ": 45, "hole_masses_by_direction_mₑ": {"in the ab plane": 30, "along c": "over 50"}, "hole_density_of_states_mass_mₑ": 8.2, "effective_density_of_valence_states_at_300_K_per_cm3": 5.9e+20, "distance_to_the_next_valence_band_of_its_spin_eV": 0.52}, "structure": {"cell": {"a": 8.48, "c": 8.411}, "sites": [["Ca", "1a", 0, 0, 0], ["Cu", "1b", 0, 0, 0.5], ["Mg", "1c", 0.5, 0.5, 0], ["Mg", "1d", 0.5, 0.5, 0.5], ["Mg", "2e", 0, 0.5, 0.5], ["Mg", "2f", 0, 0.5, 0], ["Mg", "4j", 0.253, 0.253, 0], ["Mg", "4k", 0.2497, 0.2497, 0.5], ["Mg", "8s", 0.2543, 0, 0.2543], ["Mg", "8t", 0.2504, 0.5, 0.2506], ["O", "2g", 0, 0, 0.2674], ["O", "2h", 0.5, 0.5, 0.2502], ["O", "4i", 0, 0.5, 0.2509], ["O", "4l", 0.2616, 0, 0], ["O", "4m", 0.2588, 0, 0.5], ["O", "4n", 0.2521, 0.5, 0], ["O", "4o", 0.2513, 0.5, 0.5], ["O", "8r", 0.2495, 0.2495, 0.25]], "relaxed_in": "r²SCAN", "starting_structure": "a calculated one from the Materials Project"}, "ground_state": {"method": "r²SCAN", "program": "dft", "energy_above_hull_meV_per_atom": 23, "magnetic_order": "antiferromagnetic"}, "notes_on_the_results": {"notes": ["Electrons: 96 mₑ in the ab plane and 1500 along c, with a harmonic mean of 140. Their density-of-states mass, with all bands and valleys, is 10.4 mₑ. At the edge's own wavevector, the next band of its spin lies 3.22 eV higher. Among the states within 0.1 eV of the edge, that vertical distance falls to about 2.88 eV.", "Holes: 29.7 mₑ in the ab plane and over 100000 along c, with a harmonic mean of 44.6. Their density-of-states mass, with all bands and valleys, is 8.21 mₑ. At the edge's own wavevector, the next band of its spin lies 0.52 eV lower. Among the states within 0.1 eV of the edge, that vertical distance is no smaller.", "The gap of these bands, 1.12 eV, is well under HSE06's, 3.69, but HSE06 can overstate the gaps of such compounds, so either may be the nearer.", "The remaining notes are on the crystal's structure and ground state.", "Without a U, the gap in r²SCAN of a compound with moments on an open d shell can be several times too narrow."], "on_the_method": {"known_error": "We have no test on magnets or on bands as narrow as its electrons' and holes', whose masses depend strongly on the functional, and whose real carriers often hop as small polarons."}}, "run_times": {"this_property": ["r²SCAN single point with band energies, 7 runs (128 atoms, 75 k-points, spin-polarised): from 95 s (bands at 1 k-point) to 12 min (bands at 160 k-points) on 16 vCPUs, summing to 48 min.", "BoltzTraP2, band interpolation and Boltzmann transport (128 atoms, 4 bands, 17 irreducible k-points): 1 s on 4 vCPUs (AMD EPYC).", "Together these used 13 vCPU-hours."]}}